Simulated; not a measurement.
{"formula": "TiFeRuGa", "space_group": "I-4m2", "property": "electric field gradients and quadrupole couplings", "method": {"name": "r²SCAN", "program": "dft", "known_error": "In our tests on 74 crystals, none a known magnet or with a U, 83 quadrupole couplings lay typically 10% from the measured ones, but small ones can be far off, and in four salts with nearly degenerate d orbitals Fe's Mössbauer splittings were mostly 1.6 to 3 times too large."}, "notes": ["The gradients are for atoms at rest. Vzz is the tensor's principal value of largest size. A coupling is the size of eQVzz/h, for the isotope's tabulated quadrupole moment Q (Stone, IAEA, INDC(NDS)-0833, 2021).", "The gradients are those of the magnetic state, whose order, uneven filling of the orbitals or slight distortion can give a site a gradient or an asymmetry that the structure's symmetry forbids. Where it makes a site's atoms differ, the largest is given. An NQR line leaves out the hyperfine field of that order, which would split it.", "The remaining notes are on the crystal's structure and ground state.", "r²SCAN puts the magnetic metals Cr, Fe and Co too low in energy beside many of their compounds, so one that has been made can seem unstable, most of all where that element is among its competing phases.", "A non-collinear magnetic order, of which none was calculated, may be lower.", "r²SCAN can give a metal moments that are too large, or that the real one lacks, and can choose the wrong order."], "caution": "Some of these results are doubtful; see the notes after them.", "values": {"sites": {"Ti": {"Vzz_1e21_V_per_m2": -0.37, "asymmetry": 0.61, "isotope": "49Ti", "quadrupole_coupling_size_MHz": 2.19, "highest_NQR_line_MHz": 0.452}, "Fe": {"Vzz_1e21_V_per_m2": -4.96, "asymmetry": 0.0}, "Ru": {"Vzz_1e21_V_per_m2": 0.68, "asymmetry": 0.0, "isotope": "101Ru", "quadrupole_coupling_size_MHz": 7.53, "highest_NQR_line_MHz": 2.26}, "Ga": {"Vzz_1e21_V_per_m2": -0.08, "asymmetry": 0.12, "Vzz_axis": "at right angles to c", "isotope": "69Ga", "quadrupole_coupling_size_MHz": 0.344, "highest_NQR_line_MHz": 0.172}}}, "structure": {"cell": {"a": 4.161, "c": 6.188}, "sites": [["Ti", "2a", 0, 0, 0], ["Fe", "2c", 0, 0.5, 0.25], ["Ru", "2d", 0, 0.5, 0.75], ["Ga", "2b", 0, 0, 0.5]], "relaxed_in": "r²SCAN", "starting_structure": "a calculated one from the Open Quantum Materials Database"}, "ground_state": {"method": "r²SCAN", "program": "dft", "energy_above_hull_meV_per_atom": 89, "magnetic_order": "antiferromagnetic"}, "notes_on_the_results": {"notes": ["Among the atoms of Ga, Vzz lies along 2 different directions.", "By Löwdin's projections, Ga's p orbital along the axis of Vzz holds 0.90 electrons, and the two across it 0.91 each on average. These counts move charge from anions to cations, so they compare only between sites with like neighbours, and to about 0.03 electron. In our tests an imbalance of under 0.2 electron followed the gradient poorly.", "At Ti, Fe and Ru, a coarser mesh of k-points may change the gradient by up to a quarter, or by 0.04 × 10²¹ V/m² where it is small.", "The remaining notes are on the crystal's structure and ground state.", "The crystal's relaxation began in space group F-43m with 4 atoms in the primitive cell, and didn't keep that symmetry.", "Against the structure on which the magnetic orders were first compared, the lowest one's relaxation strains the crystal by up to 3.7%."]}, "run_times": {"this_property": ["r²SCAN single point with electric field gradients, 2 runs (16 atoms, spin-polarised): 59 s (392 k-points) and 1.8 min (864 k-points) on 16 vCPUs (AMD EPYC).", "r²SCAN single point (16 atoms, 1,024 k-points, spin-polarised): 2.2 min on 16 vCPUs (AMD EPYC).", "Together these used 79 vCPU-minutes."]}}